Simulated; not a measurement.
{"formula": "K3AuS2", "space_group": "R-3c", "property": "relaxed structure and formation energy", "method": {"name": "r²SCAN+rVV10", "program": "dft"}, "notes": ["A learned potential took the relaxation's first steps, and DFT finished it. No distortion of lower symmetry was looked for, except any that an order of spins or orbitals brings, so the crystal may be unstable against one.", "The values with spin–orbit coupling rest on a further run, with no atom moved. All the others leave it out.", "The hull is built from a list of measured and predicted phases of these elements, in the same method. Most of those were relaxed by a learned potential and then loosely by DFT, which in a few left the potential's cell as it was.", "In our tests the cohesive energies of 22 transition metals missed by 0.4 eV per atom on average, and a compound carries its elements' errors in proportion.", "The formation energy is relative to bcc K, fcc Au and orthorhombic S₈.", "The gap in r²SCAN+rVV10 is typically 20 to 30% too narrow, by our tests."], "values": {"formation_energy_eV_per_atom": -1.112, "energy_above_hull_meV_per_atom": 0, "cohesive_energy_eV_per_atom": 3.23, "band_gap_eV": 2.88, "gap_is_direct": false, "least_direct_gap_eV": 2.93, "density_g_per_cm3": 3.4, "volume_Å3_per_atom": 30.82, "magnetic_order": "none", "formation_energy_with_spin_orbit_eV_per_atom": -1.108, "band_gap_with_spin_orbit_eV": 2.79, "least_direct_gap_with_spin_orbit_eV": 2.83, "dimensions_of_bonding": 3, "is_polar": false, "nearest_neighbours_Å": {"Au–S": 2.31, "K–S": 3.19}, "neighbours": {"K": "4 S at 3.19 Å [KS₄, with angles of 81, 105, 109 and 128°]", "Au": "2 S at 2.31 Å (180° apart)", "S": "1 Au at 2.31 Å and 6 K at 3.19 Å"}, "shortest_distances_of_other_pairs_Å": {"K–Au": 3.41, "K–K": 3.87}, "lowest_mixture_of_other_formulas": [{"formula": "K2S", "space_group": "Fm-3m", "share_of_atoms": 0.5, "formation_energy_eV_per_atom": -1.27, "structure_is_from": "the Materials Project"}, {"formula": "KAuS", "space_group": "Cmcm", "share_of_atoms": 0.5, "formation_energy_eV_per_atom": -0.842, "structure_is_from": "the Materials Project"}], "energy_above_that_mixture_meV_per_atom": -56}, "structure": {"cell": {"a": 8.539, "c": 17.568}, "sites": [["K", "18e", 0.284, 0, 0.25], ["Au", "6b", 0, 0, 0], ["S", "12c", 0, 0, 0.1317]], "relaxed_in": "r²SCAN+rVV10", "before_relaxation": {"source": "a calculated one, made by putting other elements into a structure from the Materials Project or the Crystallography Open Database and relaxing it with the learned potential PET-OMat", "space_group": "R-3c", "cell": {"a": 8.754, "c": 17.707}, "sites": [["K", "18e", 0.2847, 0, 0.25], ["Au", "6b", 0, 0, 0], ["S", "12c", 0, 0, 0.1314]]}}, "notes_on_the_results": {"notes": ["Learned potentials relaxed some other structures of this formula and put them higher, and DFT didn't calculate them. The nearest is in space group Ibam, and is estimated to lie about 60 meV per atom higher.", "The relaxed crystal is itself among the listed phases, one built by analogy with a form of K₃AuSe₂.", "No moments survive from a start with parallel spins.", "The band gap is indirect, from the zone-boundary point k = (0, 0.5, 1) to Γ. The least direct gap lies at Γ. Here k is in the reciprocal axes of the conventional cell."], "on_the_method": {"known_error": "On compounds with a large volume per atom in our tests, it missed measured formation enthalpies by 0.06 eV per atom and volumes by 1.7% on average. Its competing phases and elements may have used any of our builds. Put on one zero, their energies agreed within 0.13 meV per atom in nine of ten, but about one magnetic run in fifty ended in another state."}}, "run_times": {"relaxation_and_ground_state": ["The learned potential PET-MAD, first guess at the structure, which DFT may not use (12 atoms): 16 s on 4 vCPUs (AMD EPYC).", "r²SCAN+rVV10 single point, 3 runs (12 atoms): from 9 s (3×3×3 k-mesh) to 23 s (3×3×3 k-mesh, spin-polarised) on 4 vCPUs (Intel Xeon), summing to 51 s.", "r²SCAN+rVV10 relaxation (12 atoms, 3×3×3 k-mesh, 6 steps): 8 s on 4 vCPUs (AMD EPYC).", "r²SCAN+rVV10 single point with band energies (12 atoms, 3×3×3 k-mesh, bands at 42 k-points): 5 s on 16 vCPUs (AMD EPYC).", "r²SCAN+rVV10 single point with band energies (12 atoms, 3×3×3 k-mesh, bands at 19 k-points): 11 s on 4 vCPUs (Intel Xeon).", "r²SCAN+rVV10+SOC single point with band energies (12 atoms, 3×3×3 k-mesh, bands at 10 k-points): 9 s on 16 vCPUs (Intel Xeon).", "Together these used 9.5 vCPU-minutes."]}}